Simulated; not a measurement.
{"formula": "Cd3BeSe4", "space_group": "P-43m", "property": "point defect", "of": {"defect": "interstitial H"}, "method": {"name": "r²SCAN+rVV10 supercell at one k-point, searched from several starting structures in PBEsol, corrected for its size, and set against HSE06's band edges", "program": "VASP 6.6.1, with our DFT code for the band edges and the permittivity, and pydefect 0.10.1 for the correction", "known_error": "Hydrogen's levels were 0.07 eV from measured ones on average in eight semiconductors; formation energies were 0.5 eV off for Schottky and Frenkel pairs, nearly all in halides, and a like calculation of neutral oxygen vacancies was 0.8 eV off."}, "notes": ["Charges from +1 to −1 were calculated, in a supercell of 48 atoms whose images lie 10.1 Å apart. There, at one mean-value k-point, away from Γ, VASP relaxed ten defect structures with PBEsol, and then, with r²SCAN+rVV10, the best at each charge that the defect held. A relaxation stops, often at its first step in the second functional, once it is predicted to gain under 4 meV more in the first or 8 meV in the second, and that gain is counted. One that runs out of steps may have up to 50 meV left. The size correction (after Kumagai and Oba) uses a static permittivity of 9.6.", "H₂ is taken as no richer than at 1000 K and 1 bar, and all else is at 0 K.", "Only its likeliest places were calculated, so a lower one may have been missed. Only the nearest neighbours are listed, so longer bonds may be left out.", "The remaining notes are on the crystal's structure and ground state.", "The gap in r²SCAN+rVV10 is typically 20 to 30% too narrow, by our tests."], "structure": {"cell": {"a": 5.855}, "sites": [["Cd", "3c", 0, 0.5, 0.5], ["Be", "1a", 0, 0, 0], ["Se", "4e", 0.2238, 0.2238, 0.2238]], "relaxed_in": "r²SCAN+rVV10", "starting_structure": "a calculated one from the Alexandria database"}, "values": {"host_band_gap_eV": 2.12, "stable_charges": [1, -1], "transition_levels": [{"charges": "+1/-1", "above_valence_band_eV": 1.48, "below_conduction_band_eV": 0.64}], "formation_energy_with_fermi_level_at_valence_band_top_eV": {"+1": 0.56, "-1": 3.53}, "formation_energy_with_fermi_level_in_mid_gap_eV": 1.62, "growth_for_these_energies": {"favours_the_defect": "most", "chemical_potentials_from_elements_at_0_K_eV": {"H": -0.71}, "in_equilibrium_with": ["H₂ gas at 1000 K and 1 bar"]}}, "ground_state": {"method": "r²SCAN+rVV10", "program": "our DFT code", "energy_above_hull_meV_per_atom": 37, "magnetic_order": "none"}, "notes_on_the_results": {"notes": ["Aligned by the mean electrostatic potential, HSE06's valence-band top lies 0.27 eV below r²SCAN+rVV10's, and its conduction-band bottom 0.22 eV above r²SCAN+rVV10's, whose gap is 1.63 eV with the supercell's settings. Unless it is said below, a deep level stays put while those edges move, so its depth changes by that edge's shift.", "The level (+1/−1) takes more than one electron at once (negative U), and there the charge 0 lies 0.45 eV higher with its electron self-trapped (and its self-interaction taken out).", "At a charge of +1, it has 1 Se at 1.48 Å, and one Se atom has moved 0.8 Å away from it. At a charge of −1, it has 1 Be at 1.42 Å, and one Be atom has moved 1.2 Å towards it.", "The following capture's numbers are only for information, and aren't settled, since one of its two states is never stable. At a charge of 0 the defect can capture a hole from the valence-band top, which frees 1.94 eV. The atoms then move, by 2.9 amu^½ Å in mass-weighted distance, and give 1.18 eV to phonons, so the emission peaks at 0.76 eV. Of that relaxation, 0.07 eV is the correction for the cell's size, mostly for the ions' polarisation beyond it. The motion and its forces are only those within the cell. By the forces that set off that motion, the phonons' mean energy is 126 meV, and so the Huang–Rhys factor is 9.4. That makes the band 0.91 eV wide at half its height in the cold, and 0.91 eV at 300 K. The two states' parabolas cross 0.12 eV up, which is the classical barrier to capture without light. Any error in HSE06's gap passes into these energies. This capture is at the level (+1/0), 1.94 eV above the valence-band top and 0.19 eV below the conduction-band bottom. That isn't among the levels above, since the state at a charge of 0 misses being stable by 0.45 eV where it comes nearest. In that state the electron traps itself. 39% of its orbital is on one Se, with 16% on one Be and 15% on one H nearby. The Se's bond to H, of 1.48 Å, lengthens by 0.39 Å, and its 3 bonds to Cd, of 2.68 Å, shorten by 0.07 Å.", "With the Fermi level at the valence-band top, the formation energy is 2.50 eV at a charge of 0. By these runs that charge is never stable."]}, "run_times": {"this_property": ["Our DFT code, r²SCAN single point, 2 runs (8 atoms): 6 s (54 k-points) and 11 s (256 k-points) on 4 vCPUs (AMD EPYC).", "Our DFT code, r²SCAN single point with band energies, 2 runs (8 atoms, 54 k-points): 7 s (bands at 6 k-points) and 8 s (bands at 19 k-points) on 4 vCPUs (AMD EPYC).", "Our DFT code, HSE06 single point with band energies (8 atoms, 54 k-points, bands at 1 k-point): 24 s on 16 vCPUs (AMD EPYC).", "Our DFT code, r²SCAN single point with band energies (8 atoms, 5×5×5 k-mesh, bands at 4 k-points): 7 s on 4 vCPUs (AMD EPYC).", "Our DFT code, r²SCAN DFPT Γ-point phonons, permittivity and Born charges with their ground state (8 atoms, 5×5×5 k-mesh, further k-points of its own for the field's response): 39 s on 16 vCPUs (AMD EPYC).", "pydefect, finite-size charge corrections, 14 runs: 2 to 3 s each on 4 vCPUs (AMD EPYC), summing to 32 s.", "Its runs, timed or not, include those on the perfect crystal, and any on an element, but not those behind its hull of competing phases."]}}